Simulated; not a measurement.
{"formula": "ScRe2", "space_group": "P6_3/mmc", "property": "optical response and colour of a metal", "method": {"name": "r²SCAN", "program": "dft", "known_error": "In our tests on 21 metals, its reflectance near 633 nm missed the measured one by 4 percentage points in the median, but by 19 to 28 in copper, TiN and AuAl₂, and in an earlier test by 38 in VN."}, "notes": ["The spectrum is that of independent particles, without local fields or spin–orbit coupling. The free electrons' damping isn't calculated, but taken as 0.1 eV. The transitions between bands are smeared by 0.1 eV, and their lifetimes, which would smooth peaks and dips, are left out.", "A reflectance is a flat surface's at normal incidence, and the colour is that of its mirror reflection in daylight. They and ε are means over polarisations. The film is free-standing and has that mean ε, and the sunlight is AM1.5G. The sphere is far smaller than the wavelength, and a value for a range is a mean over photon energy.", "The lowest plasmon is taken as the first energy at which ε₁ rises through zero with an ε₂ under 2, or under 5 if that zero is sharp. The strongest peak of energy loss can lie far higher. Over 8 eV ε₁ often grazes zero, so the plasmon can be many eV wide, and another zero could have counted. Its energy hasn't been tested against measurement."], "values": {"unscreened_plasma_energy_of_free_electrons_eV": 4.25, "least_unscreened_plasma_energy_over_polarisations_eV": 3.99, "polarisation_of_plasmon_and_onset": "along c", "lowest_plasmon_eV": 17.61, "interband_onset_eV": null, "reflectance_percent": {"450 nm": 54, "550 nm": 63, "633 nm": 64, "650 nm": 64}, "permittivity_at_633_nm": {"ε1": -3.5, "ε2": 33}, "interband_ε2": {"0.5 eV": 64, "0.75 eV": 56, "1 eV": 50, "1.25 eV": 44, "1.5 eV": 44, "2 eV": 32, "3 eV": 17, "5 eV": 12}, "plasmonic_quality_−ε1/ε2_at_633_nm": 0.11, "colour_CIELAB": {"L*": 83, "a*": -1, "b*": 7, "C*": 7}, "sunlight_absorbed_by_an_opaque_piece_percent": 37, "daylight_through_a_10_nm_film_percent": 16, "width_of_hyperbolic_range_eV": 0.0, "absorption_of_a_small_sphere_in_water_um2_per_um3": {"400 to 700 nm": 12, "700 to 1350 nm": 3.4}, "mean_interband_ε2_from_800_to_2500_nm": 51}, "structure": {"cell": {"a": 5.267, "c": 8.557}, "sites": [["Sc", "4f", "1/3", "2/3", 0.0622], ["Re", "2a", 0, 0, 0], ["Re", "6h", 0.8283, 0.6566, 0.25]], "relaxed_in": "r²SCAN", "starting_structure": "a measured one from the Crystallography Open Database"}, "ground_state": {"method": "r²SCAN", "program": "dft", "energy_above_hull_meV_per_atom": 0, "magnetic_order": "none"}, "notes_on_the_results": {"notes": ["The free electrons' plasma energy is 4.25 eV (4.0 across c and 4.7 along c). The plasmon is given for light polarised along c, where the crystal conducts best. That polarisation's ε₁ first rises through zero at 1.05 eV, but with an ε₂ of 47 that is too damped to count as a plasmon. The lowest zero that is sharp, or has little loss, is the plasmon at 17.61 eV.", "For light polarised along c, the ε₂ of the transitions between bands is already over 1 at 0.3 eV, the lowest energy that is looked at, so no onset is given. A clear window, in which it stays under 1 just above the plasmon, is looked for only where the plasmon lies under 5 eV.", "At 633 nm, by axis, ε is 2.5 + 36i across c and −15 + 27i along c. Depending on the polarisation, it reflects 62% across c and 70% along c, a contrast of 9 points by the unrounded values.", "The absorption of a small sphere of it in water has no strong, clear peak between 0.5 and 5 eV, but rises to 43 μm² per μm³ by 5 eV. The sphere's plasmon needs ε₁ near −3.5 and a small ε₂.", "From 1.42 eV to 2.02 eV, ε₁ is negative for one polarisation and positive for another, and that is the widest of several such stretches. But to count as hyperbolic it has to be larger in size than ε₂ in both, and no such range is 0.05 eV wide. Within that stretch it comes nearest at 1.80 eV, where ε is 6.1 + 33i across c and −14 + 34i along c."]}, "run_times": {"this_property": ["r²SCAN single point with independent-particle optics (12 atoms, 320 k-points, 121 empty bands): 52 min on 4 vCPUs (AMD EPYC)."]}}